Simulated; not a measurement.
{"formula": "Al2Te5", "space_group": "C2/m", "property": "surface energy and band edges", "of": {"face": "(1 0 -1)", "termination": "half a plane of Te, with Te at 0.74 Å and Te at 2.09 Å beneath it as cut"}, "method": {"name": "r²SCAN+rVV10 on a slab, with HSE06 for the band edges that are marked so", "program": "dft", "known_error": "In our tests on ten faces, ionisation energies were on average 0.4 eV off in HSE06 and 0.8 in r²SCAN, and up to 1.1 and 1.7 too low (MgO), and seven faces' affinities 0.3 and 0.4 eV off on average, and up to 0.9 and 1.2; the surface energy is untested."}, "notes": ["Layers, chains or molecules can stay where the learned potential left them, with forces under the limit, so the outer atoms' moves are unsure.", "The cut leaves half of one plane on each side, and a face that ends in a whole plane can have very different values.", "The cut breaks 4.3 Te–Te (3.02 Å) bonds per nm², for the two new faces together.", "The slab is bare and stoichiometric. A learned potential (PET-OMat) chose its cut and starting positions, from which r²SCAN+rVV10 relaxed it, with its middle held. A reconstruction may have been missed.", "The values leave out spin–orbit coupling.", "The remaining notes are on the crystal's structure and ground state.", "Without spin–orbit coupling, a narrow gap in r²SCAN+rVV10 of a compound of Sb, Te, Hg or Tl can be too wide as well as too narrow."], "structure": {"cell": {"a": 13.705, "b": 4.168, "c": 9.945, "beta": 126.79}, "sites": [["Al", "4i", 0.3726, 0, 0.5972], ["Te", "2a", 0, 0, 0], ["Te", "4i", 0.182, 0, 0.607], ["Te", "4i", 0.4116, 0, 0.1242]], "relaxed_in": "r²SCAN+rVV10", "starting_structure": "a calculated one from the Materials Project", "slab": {"atoms": 70, "thickness_A": 24.6, "surface_cell": {"a": 8.34, "b": 11.11, "gamma": 90.0}}}, "values": {"surface_energy_J_per_m2": 0.21, "ionisation_energy_eV": 4.91, "electron_affinity_eV": 3.74, "ionisation_energy_hse06_eV": 5.06, "electron_affinity_hse06_eV": 3.63, "gap_at_face_eV": 1.17, "tensile_surface_stress_averaged_over_directions_N_per_m": 0.0, "outer_atoms_move_out_from_slab_middle_A": {"Te": -0.53}}, "ground_state": {"method": "r²SCAN+rVV10", "program": "dft", "energy_above_hull_meV_per_atom": 0, "magnetic_order": "none"}, "run_times": {"this_property": ["The learned potential PET-OMat, first guess at the structure, which DFT may not use (7 atoms): 13 s on 4 vCPUs (AMD EPYC).", "The learned potential PET-OMat, screening and relaxations of candidate slabs, 3 runs (at most 128 atoms): from 39 s (1 face) to 4.5 min (14 faces) on 16 vCPUs, summing to 6.3 min.", "r²SCAN+rVV10 relaxation in a fixed cell, 6 runs (cell with vacuum): from 12 s (14 atoms, 8 k-points, 4 steps) to 52 s (70 atoms, 4 k-points, 5 steps) on 16 vCPUs (AMD EPYC), summing to 2.9 min.", "r²SCAN+rVV10 single point, 4 runs: from 8 s (7 atoms, 60 k-points) to 16 s (14 atoms, 15 k-points, cell with vacuum) on 4 vCPUs (AMD EPYC), summing to 47 s.", "r²SCAN+rVV10 single point, 8 runs: from 7 s (14 atoms, 36 k-points) to 43 s (70 atoms, 6 k-points, cell with vacuum) on 16 vCPUs (AMD EPYC), summing to 2.6 min.", "r²SCAN+rVV10 single point with band energies, 3 runs (cell with vacuum): from 25 s (21 atoms, 15 k-points, bands at 35 k-points) to 2.6 min (70 atoms, 6 k-points, bands at 17 k-points) on 16 vCPUs (AMD EPYC), summing to 3.8 min.", "r²SCAN+rVV10 single point with band energies, 2 runs (7 atoms, bands at 1 k-point): 6 s (36 k-points) and 7 s (81 k-points) on 4 vCPUs (AMD EPYC).", "HSE06 single point with band energies (7 atoms, 81 k-points, bands at 8 k-points): 24 s on 16 vCPUs (AMD EPYC).", "HSE06 single point, 3 runs (cell with vacuum): from 18 s (14 atoms, 6 k-points) to 2.1 min (42 atoms, 4 k-points) on 16 vCPUs (AMD EPYC), summing to 3.3 min.", "Together these used 5.2 vCPU-hours.", "These runs were for 3 cuts of its faces together."]}}